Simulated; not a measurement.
{"formula": "Tl2GeAs2S6", "space_group": "P-3", "property": "orbital make-up of the electronic states", "method": {"name": "r²SCAN+rVV10, with Löwdin's projections of the states", "program": "our DFT code", "known_error": "In our tests on 61 crystals, our DFT code and VASP agreed within 0.05 eV on a centre and 1 point on a share nine times in ten, but another choice of orbitals often changes a share by 10 to 60% of itself, and typically moves a centre by 0.1 eV, or by 0.3 for an early metal's d and 0.7 for a metal's p."}, "notes": ["Our DFT code projects the states on free atoms' orbitals, made orthogonal by Löwdin's method, and our own script averages over energy, so counts and shares are approximate.", "A shell's centre is the mean energy of the middle 80% of its filled states, over all its element's atoms, and its marks are the means around their 10% and 90% points. Its count includes its share of the bonds, so a formally empty shell has one too.", "Energies are from the valence-band top, and states are counted down to −17 eV. A shell may have gaps between its marks, so its centre is a mean and needn't be a level. Weight in a distant band can pull a mark far out, and the centre too.", "The shares of the highest filled and the lowest empty state are means over any states that are degenerate with them. Those within 0.3 eV can differ, since a flatter band nearby can outweigh that state.", "The rest of the states lies in shells that aren't named, such as most elements' outer s, or in no orbital, as between the atoms.", "These states are calculated without spin–orbit coupling, which would split Tl 6p.", "The remaining notes are on the crystal's structure and ground state.", "Without spin–orbit coupling, a narrow gap in r²SCAN+rVV10 of a compound of Sb, Te, Hg or Tl can be too wide as well as too narrow."], "structure": {"cell": {"a": 6.52, "c": 7.103}, "sites": [["Tl", "2d", "1/3", "2/3", 0.3893], ["Ge", "1a", 0, 0, 0], ["As", "2d", "1/3", "2/3", 0.9377], ["S", "6g", 0.1166, 0.325, 0.7803]], "relaxed_in": "r²SCAN+rVV10", "starting_structure": "a calculated one from the Alexandria database"}, "values": {"filled_shells": {"Tl 6s": {"electrons_per_atom": 1.9, "centre_eV": -3.99, "lower_mark_eV": -5.9, "upper_mark_eV": -0.8}, "Tl 6p": {"electrons_per_atom": 0.9, "centre_eV": null, "lower_mark_eV": null, "upper_mark_eV": -1.1}, "Ge 4s": {"electrons_per_atom": 1.3, "centre_eV": -9.3, "lower_mark_eV": -14.4, "upper_mark_eV": -4.8}, "Ge 4p": {"electrons_per_atom": 2.2, "centre_eV": null, "lower_mark_eV": null, "upper_mark_eV": -2.3}, "As 4s": {"electrons_per_atom": 1.7, "centre_eV": -10.67, "lower_mark_eV": -15.0, "upper_mark_eV": -3.2}, "As 4p": {"electrons_per_atom": 2.8, "centre_eV": null, "lower_mark_eV": null, "upper_mark_eV": -1.3}, "S 3p": {"electrons_per_atom": 4.5, "centre_eV": -2.52, "lower_mark_eV": -6.3, "upper_mark_eV": -0.5}}, "shares_within_0.3_eV_of_the_valence_band_top_percent": {"S 3p": 84, "Tl 6s": 7, "As 4p": 3, "As 4s": 2, "Tl 6p": 1, "Ge 4p": 1, "the rest": 2}, "shares_within_0.3_eV_of_the_conduction_band_bottom_percent": {"S 3p": 50, "Ge 4s": 23, "Tl 6p": 10, "As 4s": 2, "Tl 6s": 1, "As 4p": 1, "Ge 4p": 1, "the rest": 13}, "shares_of_the_highest_filled_state_percent": {"S 3p": 88, "Tl 6s": 6, "As 4s": 2, "As 4p": 1, "the rest": 2}, "shares_of_the_lowest_empty_state_percent": {"S 3p": 49, "Ge 4s": 24, "Tl 6p": 12, "the rest": 13}}, "ground_state": {"method": "r²SCAN+rVV10", "program": "our DFT code", "energy_above_hull_meV_per_atom": 33, "magnetic_order": "none"}, "notes_on_the_results": {"notes": ["Part of Tl 6p lies far down, among the s bands, which pull its lower mark down to −13.9 eV, and can pull its centre too, which comes out at −4.37 eV, so neither is given as a value.", "Part of Ge 4p lies far down, among the s bands, which pull its lower mark down to −13.4 eV, and can pull its centre too, which comes out at −6.33 eV, so neither is given as a value.", "Part of As 4p lies far down, among the s bands, which pull its lower mark down to −12.4 eV, and can pull its centre too, which comes out at −4.68 eV, so neither is given as a value."]}, "run_times": {"this_property": ["Our DFT code, r²SCAN+rVV10 single point with density of states (11 atoms, 100 k-points, 800-point k-mesh for the density of states): 26 s on 16 vCPUs (Intel Xeon)."]}}